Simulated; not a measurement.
{"formula": "Sc2Pd4Zn3", "space_group": "C2/m", "property": "plasma frequency and Fermi velocity", "method": {"name": "r²SCAN", "program": "The DFT code and BoltzTraP2 26.3.1", "known_error": "In our tests on 28 metals, its plasma frequencies missed the measured ones by 13% in the median and were mostly too high, most of all in the magnets Fe and FeSn, at 1.7 and 2.6 times the measured."}, "notes": ["BoltzTraP2 interpolated the bands from 1139 irreducible k-points. The sums over the Fermi surface are at 300 K, without spin–orbit coupling. The plasma frequency is Drude's, unscreened. All electrons are taken to have one mean free path λ, which isn't calculated. Correlations that make electrons heavier are left out."], "values": {"plasma_frequency_eV": 4.11, "rms_fermi_velocity_1e5_m_per_s": 5.39, "resistivity_times_mean_free_path_1e-16_ohm_m2": 16.4, "lowest_plasma_frequency_eV": 3.29, "highest_plasma_frequency_eV": 4.61, "resistivity_times_mean_free_path_along_best_axis_1e-16_ohm_m2": 12.8, "resistivity_times_mean_free_path_along_worst_axis_1e-16_ohm_m2": 25.0}, "structure": {"cell": {"a": 8.432, "b": 4.074, "c": 8.337, "beta": 103.23}, "sites": [["Sc", "4i", 0.3197, 0, 0.7773], ["Pd", "4i", 0.0225, 0, 0.3378], ["Pd", "4i", 0.3424, 0, 0.1108], ["Zn", "2a", 0, 0, 0], ["Zn", "4i", 0.3481, 0, 0.441]], "relaxed_in": "r²SCAN", "starting_structure": "a calculated one from the Alexandria database"}, "ground_state": {"method": "r²SCAN", "program": "dft", "energy_above_hull_meV_per_atom": 7, "magnetic_order": "none"}, "notes_on_the_results": {"notes": ["The plasma frequency is 4.61 eV at 11° from [10−1], 4.31 along b and 3.29 at 12° from [101], with a root mean square of 4.11. On their own k-mesh, these sums have 0.35 states per eV and atom at the Fermi level.", "The resistivity times λ is 12.8 × 10⁻¹⁶ Ω m² at 9° from [10−1], 15.6 along b and 25.0 at 10° from [101], with a harmonic mean of 16.4."]}, "run_times": {"this_property": ["r²SCAN single point with band energies, 5 runs (9 atoms, 300 k-points): from 10 s (bands at 320 k-points) to 26 s (bands at 1,139 k-points) on 16 vCPUs (AMD EPYC), summing to 79 s.", "BoltzTraP2, band interpolation and Boltzmann transport, 3 runs (9 atoms, 5 bands): from 5 s (164 irreducible k-points) to 6 s (1,139 irreducible k-points) on 4 vCPUs (AMD EPYC), summing to 16 s.", "Together these used 22 vCPU-minutes."]}}